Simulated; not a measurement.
{"material": "amorphous SiO₂/largely crystalline HfO₂ with an oxide layer of 50% Nb and 50% Ti", "family": "dipole layers between amorphous silica and largely crystalline hafnia", "design": {"dopant": "Nb", "codopant": "Ti", "share": 50}, "added_cations_1e14_per_cm2": {"Nb": 3.63, "Ti": 3.63}, "method": "Learned potentials made this structure. NEP89 quenched the two films, and PET-MAD relaxed them, and then, with every mass set to 25 u, melted the middle of the stack at 5000 K, held it at 3200 K for 4.5 ps, cooled it to 1400 K in 9 ps and then to 100 K, and relaxed it. r²SCAN at 500 eV (PAW, Γ point, dipole correction) then relaxed it for up to 12 steps, towards 0.12 eV/Å. Atoms tagged 0 stayed where the potentials put them, and those tagged 2 moved as one body. The undoped stacks' and crystalline oxides' values were calculated beforehand in the DFT code, with the same PAW files. A threshold shift is the vacuum step of a blank, which is the same stack with a layer of HfO₂, less this stack's.", "check_against_measurements": "This method missed its check: for six elements, differences between mean shifts were 0.32 V off, where 0.25 was allowed and predicting no change gives 0.44. That supports a large change's direction, and not its size. The other quantities are unchecked. No measured shift was compared for Nb. Measured with Ti alone, in other stacks: about +0.25 V for 1 nm of its oxide (Maeng et al., Applied Physics Letters 96, 082905, 2010).", "limits": "There is no silicon channel, gate metal or fixed charge, and the layer was put at the interface by hand. The potentials have no explicit long-range electrostatics. PET-MAD's energies favour large dipoles more than r²SCAN's do, so it probably exaggerates differences between layers. The slab's free faces can set its gap. The melt's height is fixed by an assumed volume for each oxide, which the added thickness mostly repeats.", "note": "This is one small glass. Its step scatters from glass to glass by 0.6 to 1.2 V, depending on the layer, so only the mean of many is a prediction. A state's shares are as the DFT code divides it among the atoms, and another division would give other shares.", "zero_of_the_shifts": "The blank only adds HfO₂ to HfO₂, which should shift nothing, yet its vacuum step lies 0.26 ± 0.05 V from that of the stack with no layer, for an unknown cause. So the zero of these shifts is unsure by about that much, and those from the blank were mostly more negative than the measured ones. This layer's mean shift is negative from the blank and positive from the stack with no layer, so the calculation doesn't show which way it moves a threshold.", "threshold_shift_of_all_cells_V": {"mean": -0.101, "standard_error": 0.06, "cells": 127, "mean_from_the_stack_with_no_layer": 0.162}, "r2SCAN": {"vacuum_step_hafnia_less_silica_eV": -1.581, "slab_gap_eV": 3.394, "highest_filled_state_shares": {"O": 0.94, "Si": 0.02, "Hf": 0.01, "Ti": 0.01, "Nb": 0.03}, "lowest_empty_state_shares": {"O": 0.25, "Si": 0.01, "Hf": 0.02, "Ti": 0.38, "Nb": 0.34}, "threshold_shift_V": -0.041, "largest_force_left_eV_per_angstrom": 0.103, "dopants": {"Nb": {"effective_coordination_number": 5.05, "oxygen_bond_angstrom": 1.941, "share_of_its_oxygens_on_Si": 0.16, "share_of_its_oxygens_on_Hf": 0.68}, "Ti": {"effective_coordination_number": 4.27, "oxygen_bond_angstrom": 1.856, "share_of_its_oxygens_on_Si": 0.19, "share_of_its_oxygens_on_Hf": 0.62}}, "Si_O_Si_bridges": 44, "oxygens_on_one_Si": 8, "O_O_bonds": 0}, "structure_from_the_learned_potentials": {"cell_angstrom": [10.5, 10.5, 29.0], "elements": "O Si O Si O O O Si Si Si Si O O O O O O O Si O O O O O O O O Si Si O O O Si Si Si Si O O O O O Si O Si Si O O Si O O O Si Si Si O O Si O O O O O O O O O O Si Si O O Si O O O O Hf O Hf O Hf O O O O O O O Hf O O O O Hf O Hf Hf Hf Hf Hf O O O O O O O O Hf Hf O O O O O O O O Hf Hf O O Hf O Hf O O Hf O Hf O Hf O O Hf O Hf O Hf Hf O Hf O O O O O O O Ti O O O Ti Ti Ti O O Nb O O O O O O Nb Nb O O Nb", "tags": "11100011011101111000110011011101001011001111000111100000000100000100000112211211111112122112122122112222121111211122211212222222211211212212112211111111111111111111111111", "positions_angstrom": [[8.402, 4.896, 12.101], [2.981, 1.94, 14.108], [6.262, 2.614, 9.378], [8.991, 2.382, 6.184], [5.299, 9.043, 7.083], [9.316, 6.219, 5.098], [1.063, 2.826, 16.752], [8.868, 0.752, 11.407], [4.609, 7.704, 7.666], [0.82, 5.329, 9.927], [5.215, 2.752, 10.604], [2.04, 0.437, 10.379], [9.418, 9.768, 7.446], [10.373, 1.268, 11.737], [7.25, 5.437, 9.784], [1.848, 6.637, 9.907], [4.052, 5.291, 9.57], [3.86, 3.095, 7.971], [1.38, 1.75, 6.543], [6.755, 5.609, 5.09], [3.656, 2.428, 10.157], [4.354, 7.77, 9.268], [10.026, 8.776, 5.097], [5.055, 3.831, 5.832], [5.778, 4.055, 11.431], [8.508, 1.226, 9.895], [8.08, 2.36, 7.538], [3.458, 6.731, 10.159], [9.88, 5.555, 12.426], [9.818, 7.167, 12.014], [10.437, 7.407, 7.296], [5.306, 1.531, 11.632], [5.292, 5.45, 5.764], [2.692, 6.386, 6.115], [2.868, 1.227, 9.255], [8.342, 5.941, 8.724], [6.405, 6.509, 12.134], [9.864, 5.617, 9.277], [0.071, 2.704, 6.456], [8.96, 0.892, 5.48], [1.716, 4.148, 9.272], [1.285, 0.451, 11.797], [2.575, 3.48, 14.266], [10.107, 8.616, 11.359], [9.948, 10.167, 5.947], [8.339, 5.241, 7.283], [8.464, 3.611, 5.265], [7.406, 1.623, 8.794], [8.834, 9.623, 11.56], [0.885, 9.38, 12.052], [4.605, 1.351, 14.212], [4.161, 2.634, 6.449], [5.199, 0.071, 7.598], [8.218, 5.172, 5.664], [0.951, 0.298, 5.945], [2.693, 2.35, 5.778], [10.4, 7.28, 5.665], [2.547, 5.174, 7.208], [3.906, 0.121, 8.576], [10.317, 8.602, 9.727], [8.208, 7.57, 8.565], [5.4, 6.366, 7.131], [3.919, 6.022, 5.081], [6.625, 0.3, 8.306], [1.715, 1.569, 8.106], [2.26, 1.145, 12.883], [4.995, 1.237, 6.472], [9.597, 8.398, 8.295], [3.162, 4.442, 8.536], [3.12, 7.67, 7.009], [1.366, 6.71, 5.263], [6.972, 5.191, 11.374], [5.15, 4.547, 18.408], [1.793, 9.645, 23.915], [1.794, 6.147, 23.919], [1.179, 9.589, 16.542], [3.814, 4.296, 19.82], [1.792, 2.644, 23.915], [4.513, 0.754, 16.494], [0.141, 6.379, 20.286], [1.481, 9.544, 18.646], [2.365, 4.417, 18.348], [9.167, 8.719, 15.593], [5.388, 6.282, 20.261], [7.973, 2.336, 19.588], [4.198, 4.397, 21.906], [10.471, 7.962, 18.205], [9.448, 4.402, 21.904], [2.944, 7.895, 23.491], [5.122, 7.848, 18.107], [0.09, 9.619, 20.211], [9.452, 7.894, 21.906], [2.822, 6.1, 20.113], [2.941, 0.895, 23.488], [6.719, 0.897, 22.102], [1.275, 6.137, 18.648], [0.358, 9.645, 22.386], [5.609, 6.146, 22.39], [3.92, 7.804, 19.823], [9.156, 7.858, 19.82], [9.445, 0.901, 21.903], [1.473, 4.397, 22.101], [9.485, 9.649, 23.854], [9.483, 2.649, 23.855], [8.107, 6.08, 20.005], [9.486, 6.146, 23.861], [0.627, 6.035, 16.629], [7.732, 1.308, 12.398], [4.027, 0.862, 19.796], [8.937, 4.184, 19.819], [6.723, 4.398, 22.1], [10.427, 5.21, 13.89], [10.479, 2.574, 20.239], [2.495, 7.804, 18.29], [4.195, 0.896, 21.905], [7.046, 6.146, 23.918], [4.236, 9.648, 23.863], [6.154, 9.853, 16.696], [6.322, 2.843, 18.2], [8.19, 0.897, 23.487], [2.842, 9.635, 20.146], [4.236, 6.144, 23.859], [8.195, 7.896, 23.49], [1.478, 7.896, 22.099], [2.941, 4.394, 23.489], [7.042, 2.648, 23.916], [6.726, 7.895, 22.101], [5.605, 2.648, 22.389], [7.044, 9.645, 23.916], [9.271, 0.787, 19.735], [5.373, 9.485, 20.157], [5.606, 9.645, 22.39], [7.658, 4.396, 18.206], [7.981, 9.646, 20.132], [0.356, 2.647, 22.386], [4.836, 2.551, 16.824], [8.193, 4.397, 23.489], [1.47, 0.896, 22.099], [1.619, 5.306, 15.017], [0.358, 6.148, 22.39], [5.25, 2.679, 20.206], [6.561, 6.086, 18.536], [4.2, 7.902, 21.908], [4.232, 2.646, 23.858], [3.37, 5.938, 15.87], [9.856, 0.95, 15.456], [7.428, 1.952, 16.553], [7.074, 0.016, 14.517], [7.675, 7.868, 18.318], [1.158, 2.988, 18.609], [5.652, 0.833, 18.522], [8.365, 10.442, 17.938], [3.143, 0.317, 17.931], [5.146, 7.65, 12.71], [4.752, 7.021, 16.178], [0.895, 1.076, 16.37], [0.507, 4.905, 11.446], [2.588, 1.059, 15.459], [8.125, 0.361, 16.043], [6.189, 6.121, 16.473], [1.268, 7.353, 14.611], [10.431, 4.42, 18.581], [2.705, 2.444, 19.743], [3.728, 7.061, 11.71], [4.895, 7.756, 14.468], [0.246, 7.987, 16.026], [6.613, 9.45, 18.577], [5.599, 9.402, 12.33], [0.444, 0.944, 18.3], [6.055, 0.548, 13.014]]}, "structure_after_r2SCAN": {"cell_angstrom": [10.5, 10.5, 29.0], "elements": "O Si O Si O O O Si Si Si Si O O O O O O O Si O O O O O O O O Si Si O O O Si Si Si Si O O O O O Si O Si Si O O Si O O O Si Si Si O O Si O O O O O O O O O O Si Si O O Si O O O O Hf O Hf O Hf O O O O O O O Hf O O O O Hf O Hf Hf Hf Hf Hf O O O O O O O O Hf Hf O O O O O O O O Hf Hf O O Hf O Hf O O Hf O Hf O Hf O O Hf O Hf O Hf Hf O Hf O O O O O O O Ti O O O Ti Ti Ti O O Nb O O O O O O Nb Nb O O Nb", "tags": "11100011011101111000110011011101001011001111000111100000000100000100000112211211111112122112122122112222121111211122211212222222211211212212112211111111111111111111111111", "positions_angstrom": [[8.376, 4.778, 12.054], [2.783, 1.495, 14.317], [6.312, 2.486, 9.582], [8.991, 2.382, 6.184], [5.299, 9.043, 7.083], [9.316, 6.219, 5.098], [0.744, 2.068, 16.937], [8.792, 0.542, 11.425], [4.609, 7.704, 7.666], [0.815, 5.275, 9.902], [5.194, 2.715, 10.739], [1.975, 0.426, 10.383], [9.418, 9.768, 7.446], [10.277, 1.071, 11.825], [7.238, 5.406, 9.748], [1.836, 6.588, 9.918], [4.058, 5.272, 9.567], [3.86, 3.095, 7.971], [1.38, 1.75, 6.543], [6.755, 5.609, 5.09], [3.688, 2.343, 10.171], [4.333, 7.751, 9.272], [10.026, 8.776, 5.097], [5.055, 3.831, 5.832], [5.727, 4.107, 11.432], [8.522, 1.094, 9.915], [8.08, 2.36, 7.538], [3.449, 6.695, 10.154], [9.874, 5.374, 12.384], [9.846, 7.0, 12.005], [10.437, 7.407, 7.296], [5.14, 1.713, 12.006], [5.292, 5.45, 5.764], [2.692, 6.386, 6.115], [2.848, 1.195, 9.267], [8.342, 5.941, 8.724], [6.479, 6.539, 12.059], [9.86, 5.601, 9.272], [0.071, 2.704, 6.456], [8.96, 0.892, 5.48], [1.724, 4.106, 9.249], [1.219, 0.304, 11.798], [2.388, 3.033, 14.586], [10.105, 8.454, 11.341], [9.948, 10.167, 5.947], [8.339, 5.241, 7.283], [8.464, 3.611, 5.265], [7.436, 1.587, 8.825], [8.799, 9.413, 11.542], [0.881, 9.216, 12.022], [4.377, 0.896, 14.438], [4.161, 2.634, 6.449], [5.199, 0.071, 7.598], [8.218, 5.172, 5.664], [0.951, 0.298, 5.945], [2.693, 2.35, 5.778], [10.4, 7.28, 5.665], [2.547, 5.174, 7.208], [3.906, 0.121, 8.576], [10.339, 8.531, 9.717], [8.208, 7.57, 8.565], [5.4, 6.366, 7.131], [3.919, 6.022, 5.081], [6.625, 0.3, 8.306], [1.715, 1.569, 8.106], [2.169, 0.919, 12.94], [4.995, 1.237, 6.472], [9.597, 8.398, 8.295], [3.162, 4.442, 8.536], [3.12, 7.67, 7.009], [1.366, 6.71, 5.263], [6.967, 5.169, 11.336], [4.784, 3.836, 18.503], [1.36, 8.886, 24.04], [1.361, 5.388, 24.045], [0.776, 8.913, 16.713], [3.446, 3.582, 19.925], [1.358, 1.886, 24.041], [4.156, 0.046, 16.596], [-0.296, 5.59, 20.401], [1.086, 8.828, 18.804], [1.992, 3.689, 18.484], [8.717, 8.141, 15.782], [4.964, 5.53, 20.366], [7.588, 1.616, 19.717], [3.765, 3.639, 22.031], [10.067, 7.206, 18.323], [9.014, 3.644, 22.03], [2.511, 7.137, 23.616], [4.765, 7.192, 18.248], [-0.333, 8.86, 20.338], [9.018, 7.136, 22.032], [2.412, 5.364, 20.245], [2.507, 0.137, 23.613], [6.286, 0.139, 22.228], [0.896, 5.393, 18.78], [-0.075, 8.886, 22.511], [5.176, 5.388, 22.515], [3.521, 7.074, 19.948], [8.75, 7.108, 19.947], [9.011, 0.143, 22.028], [1.04, 3.639, 22.226], [9.051, 8.89, 23.979], [9.049, 1.891, 23.981], [7.679, 5.335, 20.125], [9.053, 5.388, 23.987], [0.433, 5.384, 16.683], [7.596, 0.996, 12.416], [3.638, 0.127, 19.899], [8.569, 3.471, 19.923], [6.29, 3.64, 22.225], [10.4, 4.888, 13.821], [10.076, 1.85, 20.368], [2.085, 7.089, 18.466], [3.761, 0.138, 22.031], [6.612, 5.388, 24.044], [3.802, 8.889, 23.989], [5.761, 9.035, 16.736], [5.952, 2.106, 18.336], [7.756, 0.139, 23.613], [2.446, 8.927, 20.285], [3.802, 5.386, 23.984], [7.761, 7.137, 23.615], [1.045, 7.138, 22.225], [2.507, 3.636, 23.615], [6.609, 1.89, 24.042], [6.292, 7.137, 22.227], [5.172, 1.889, 22.515], [6.611, 8.887, 24.042], [8.864, 0.051, 19.852], [4.974, 8.748, 20.307], [5.173, 8.887, 22.516], [7.283, 3.667, 18.303], [7.564, 8.9, 20.269], [-0.078, 1.889, 22.512], [4.354, 1.818, 17.089], [7.759, 3.639, 23.614], [1.036, 0.138, 22.224], [1.502, 4.916, 15.073], [-0.076, 5.389, 22.515], [4.853, 1.929, 20.309], [6.176, 5.35, 18.633], [3.767, 7.144, 22.034], [3.799, 1.888, 23.983], [3.206, 5.763, 15.808], [9.467, 0.3, 15.655], [6.967, 1.176, 16.705], [6.773, -0.47, 14.529], [7.298, 7.138, 18.455], [0.78, 2.234, 18.771], [5.29, 0.052, 18.629], [7.938, 9.728, 18.084], [2.772, -0.434, 18.026], [5.142, 7.553, 12.689], [4.69, 6.706, 16.176], [0.565, 0.366, 16.478], [0.501, 4.762, 11.391], [2.258, 0.44, 15.507], [7.746, -0.395, 16.144], [5.933, 5.582, 16.553], [0.896, 6.976, 14.779], [10.048, 3.687, 18.658], [2.318, 1.702, 19.871], [3.722, 6.938, 11.721], [4.916, 7.44, 14.437], [-0.182, 7.35, 16.188], [6.22, 8.719, 18.732], [5.362, 9.361, 12.222], [0.056, 0.218, 18.458], [5.889, 0.383, 13.085]]}, "run_times": ["melt and quench of 2 cells with the learned potential PET-MAD, 64 runs (170 atoms): 3,146 to 6,176 s each on 4 vCPUs (AMD EPYC, Intel Xeon).", "r²SCAN relaxation, 128 runs (170 atoms): 121 to 944 s each on 16 vCPUs (AMD EPYC, Intel Xeon).", "HSE06 single point, 4 runs (170 atoms): 525 to 1,645 s each on 16 vCPUs (AMD EPYC, Intel Xeon)."]}